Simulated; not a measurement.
{"formula": "Ti5Mn3", "space_group": "P4/mmm", "property": "magnetic moments under pressure", "method": {"name": "r²SCAN, from cells of slightly less and more volume with the shape and atoms relaxed, at 0 K", "program": "dft", "known_error": "In our tests of r²SCAN on three strongly magnetic metals, the net moment's fall with pressure was within 12% of the measured one in two of them, but three times too small in YFe₂, and in 29 crystals whose d ln m/d ln V was 1 or more, another meta-GGA found no magnetic order in half, and typically differed by a factor of two in the rest."}, "notes": ["The remaining notes are on the crystal's structure and ground state.", "r²SCAN can give a metal moments that are too large, or that the real one lacks, and can choose the wrong order."], "structure": {"cell": {"a": 3.021, "c": 12.645}, "sites": [["Ti", "1a", 0, 0, 0], ["Ti", "2g", 0, 0, 0.2288], ["Ti", "2h", 0.5, 0.5, 0.3888], ["Mn", "1b", 0, 0, 0.5], ["Mn", "2h", 0.5, 0.5, 0.121]], "relaxed_in": "r²SCAN", "starting_structure": "a calculated one from the Alexandria database"}, "values": {"log_moment_slope_with_log_volume": 5.41, "hydrostatic_bulk_modulus_GPa": 122}, "ground_state": {"method": "r²SCAN", "program": "dft", "energy_above_hull_meV_per_atom": 24, "magnetic_order": "ferrimagnetic"}, "notes_on_the_results": {"notes": ["With 2% less and more volume (steps of 0.02 in ln V), and the shape and atoms relaxed, in the same magnetic order, the pressure changes by +2.61 and −2.26 GPa, which is a bulk modulus of 122 GPa. Each 1% of volume changes a by 0.31% and c by 0.39%.", "The integral of the spin density's size, which is 1.02 μB per atom, changes by −10.09% when squeezed and by +11.55% when stretched, so d ln m/d ln V is 5.41. The net moment changes by +0.030 and −0.040 μB per formula unit."]}, "run_times": {"this_property": ["r²SCAN relaxation in a fixed cell, 5 runs (8 atoms, 768 k-points, spin-polarised): from 11 s (1 step) to 32 s (4 steps) on 16 vCPUs (AMD EPYC), summing to 1.8 min."]}}